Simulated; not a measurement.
{"formula": "Rb3SiF7", "space_group": "P4/mbm", "property": "Seebeck coefficient against doping and temperature", "of": {"carriers": "holes"}, "method": {"name": "Boltzmann equation at a constant relaxation time, on r²SCAN's bands with spin–orbit coupling", "program": "The DFT code and BoltzTraP2 26.3.1", "known_error": "In our only tests with gaps over 1 eV in r²SCAN, on three oxides and TiCoSb, whose gaps reach 2.2 eV, it fell short of all 14 measured coefficients, typically by a third."}, "notes": ["BoltzTraP2 interpolated the bands from 67 k-points that symmetry leaves distinct, and misses further points near the edges by about 1 meV.", "Each mass is that of one parabolic band with as many holes and the same conductivity or Seebeck coefficient.", "The values without an axis are for grains of all orientations side by side.", "While one sign of carrier conducts, the coefficient depends on how the relaxation time changes with energy, and not on its length. The second set of values has scattering in proportion to the density of states, which in doped crystals missed measurements by more, nearly always falling short, and sometimes had the wrong sign.", "Doping only moves the Fermi level in the static crystal's bands, which is crude at 10²¹ per cm³. Phonon drag and polarons are left out, and whether the crystal can be so doped or so heated isn't calculated.", "The remaining notes are on the crystal's structure and ground state.", "The gap of a halide in r²SCAN is typically 25 to 35% too narrow, by our tests."], "caution": "Some of these results are doubtful; see the notes after them.", "values": {"net_doping_per_cm3": [1e+18, 1e+19, 1e+20, 1e+21], "seebeck_coefficient_microvolt_per_K": {"300 K": [832, 634, 435, 236], "600 K": [862, 664, 465, 265], "900 K": [876, 678, 479, 278]}, "seebeck_coefficient_with_scattering_by_density_of_states_microvolt_per_K": {"300 K": [814, 616, 419, 231], "600 K": [872, 674, 475, 277], "900 K": [887, 689, 490, 290]}, "seebeck_coefficient_by_axis_microvolt_per_K": {"a": {"300 K": [817, 618, 420, 220], "600 K": [841, 642, 444, 242], "900 K": [855, 656, 458, 257]}, "c": {"300 K": [940, 742, 543, 338], "600 K": [929, 730, 531, 328], "900 K": [921, 722, 524, 322]}}, "conductivity_over_relaxation_time_1e18_per_ohm_m_s": {"300 K": [0.0044, 0.044, 0.44, 4.3], "600 K": [0.0036, 0.036, 0.36, 3.5], "900 K": [0.003, 0.03, 0.3, 2.9]}, "conductivity_over_relaxation_time_by_axis_1e18_per_ohm_m_s": {"a": {"300 K": [0.0058, 0.058, 0.58, 5.6], "600 K": [0.0041, 0.041, 0.41, 3.9], "900 K": [0.003, 0.03, 0.3, 2.9]}, "c": {"300 K": [0.0016, 0.016, 0.17, 1.8], "600 K": [0.0027, 0.027, 0.27, 2.8], "900 K": [0.0029, 0.029, 0.29, 2.9]}}, "fermi_level_below_the_valence_band_top_eV": {"300 K": [-0.19, -0.13, -0.07, -0.01], "600 K": [-0.43, -0.31, -0.19, -0.06], "900 K": [-0.67, -0.5, -0.32, -0.13]}, "conductivity_mass_in_electron_masses": {"300 K": [6.4, 6.4, 6.4, 6.5], "600 K": [7.8, 7.8, 7.8, 8.0], "900 K": [9.5, 9.5, 9.5, 9.7]}, "seebeck_mass_in_electron_masses": {"300 K": [14, 14, 14, 13], "600 K": [8.7, 8.7, 8.7, 8.3], "900 K": [6.5, 6.4, 6.4, 6.2]}, "highest_power_factor_over_relaxation_time_1e10_W_per_m_K2_s": {"300 K": 24, "600 K": 25, "900 K": 22}, "doping_at_that_power_factor_per_cm3": {"300 K": 1e+21, "600 K": 1e+21, "900 K": 1e+21}, "seebeck_coefficient_at_that_power_factor_microvolt_per_K": {"300 K": 236, "600 K": 265, "900 K": 278}, "gap_of_these_bands_eV": 6.81}, "structure": {"cell": {"a": 7.882, "c": 5.816}, "sites": [["Rb", "2a", 0, 0, 0], ["Rb", "4h", 0.1926, 0.6926, 0.5], ["Si", "2d", 0, 0.5, 0], ["F", "2b", 0, 0, 0.5], ["F", "4g", 0.1519, 0.6519, 0], ["F", "8k", 0.3929, 0.8929, 0.2076]], "relaxed_in": "r²SCAN", "starting_structure": "a measured one from the Crystallography Open Database"}, "ground_state": {"method": "r²SCAN", "program": "dft", "energy_above_hull_meV_per_atom": 0, "magnetic_order": "none"}, "notes_on_the_results": {"notes": ["The holes are so heavy that they may hop rather than move in bands, which the calculation assumes.", "The bands have a gap of 6.81 eV, against a gap of 6.82 eV without spin–orbit coupling.", "Within 0.3 eV of their top, the valence bands have maxima at Γ (one valley), at M (one valley, 0.01 eV lower), at Γ (one valley, 0.02 eV lower), at M (one valley, 0.03 eV lower) and further off at other points. Valleys with a barrier of under 15 meV between them count as one.", "The highest power factor is sought among the dopings of 10¹⁷ to 10²¹ per cm³ that give the coefficient the carriers' own sign, and leave the Fermi level within 0.5 eV of the gap. At 300, 600 and 900 K it is still rising at one of those limits."]}, "run_times": {"this_property": ["r²SCAN+SOC single point with band energies, 2 runs (22 atoms, 24 k-points): 27 s (bands at 24 k-points) and 65 s (bands at 71 k-points) on 16 vCPUs (Intel Xeon).", "BoltzTraP2, band interpolation and Boltzmann transport (22 atoms, 7 bands, 67 irreducible k-points): 2 s on 4 vCPUs (AMD EPYC).", "BoltzTraP2, band interpolation and search for valleys (22 atoms, 7 bands, 67 irreducible k-points): 1 s on 4 vCPUs (AMD EPYC).", "Together these used 25 vCPU-minutes."]}}